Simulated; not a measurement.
{"formula": "Zr2Cu2In", "space_group": "P4_2/mnm", "property": "magnetic moments under pressure", "method": {"name": "r²SCAN, from cells of slightly less and more volume with the shape and atoms relaxed, at 0 K", "program": "dft", "known_error": "In our tests of r²SCAN on three strongly magnetic metals, the net moment's fall with pressure was within 12% of the measured one in two of them, but three times too small in YFe₂, and in 29 crystals whose d ln m/d ln V was 1 or more, another meta-GGA found no magnetic order in half, and typically differed by a factor of two in the rest."}, "caution": "The crystal's structure or ground state is in some doubt; see the notes after the results.", "structure": {"cell": {"a": 7.221, "c": 6.842}, "sites": [["Zr", "4f", 0.1512, 0.1512, 0], ["Zr", "4g", 0.3079, 0.6921, 0], ["Cu", "8j", 0.3772, 0.3772, 0.2019], ["In", "4d", 0, 0.5, 0.25]], "relaxed_in": "r²SCAN", "starting_structure": "a calculated one from the Open Quantum Materials Database"}, "values": {"log_moment_slope_with_log_volume": 1.67, "hydrostatic_bulk_modulus_GPa": 122}, "ground_state": {"method": "r²SCAN", "program": "dft", "energy_above_hull_meV_per_atom": 0, "magnetic_order": "ferromagnetic", "kind_of_order_is_decided_in_this_method": false}, "notes_on_the_results": {"notes": ["With 2% less and more volume (steps of 0.02 in ln V), and the shape and atoms relaxed, in the same magnetic order, the pressure changes by +2.55 and −2.34 GPa, which is a bulk modulus of 122 GPa. Each 1% of volume changes a by 0.33% and c by 0.34%.", "The integral of the spin density's size, which is 0.18 μB per atom, changes by −3.85% when squeezed and by +2.83% when stretched, so d ln m/d ln V is 1.67. The net moment changes by −0.030 and +0.021 μB per formula unit.", "The remaining notes are on the crystal's structure and ground state.", "The magnetic order is undecided, since the lowest states are too close to rank with confidence. DFT often gives a metal weak moments that the real one lacks, so this one's may not be real."]}, "run_times": {"this_property": ["r²SCAN relaxation in a fixed cell, 5 runs (20 atoms, 250 k-points, spin-polarised): from 52 s (1 step) to 73 s (3 steps) on 16 vCPUs (AMD EPYC), summing to 5.3 min."]}}